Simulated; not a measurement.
{"material": "amorphous SiO₂/largely crystalline HfO₂ with an oxide layer of 50% Gd and 50% Ta", "family": "dipole layers between amorphous silica and largely crystalline hafnia", "design": {"dopant": "Gd", "codopant": "Ta", "share": 50}, "added_cations_1e14_per_cm2": {"Gd": 3.63, "Ta": 3.63}, "method": "Learned potentials made this structure. NEP89 quenched the two films, and PET-MAD relaxed them, and then, with every mass set to 25 u, melted the middle of the stack at 5000 K, held it at 3200 K for 4.5 ps, cooled it to 1400 K in 9 ps and then to 100 K, and relaxed it. r²SCAN in VASP at 420 eV (PAW, Γ point, dipole correction) then relaxed it for up to 12 steps, towards 0.12 eV/Å. Atoms tagged 0 stayed where the potentials put them, and those tagged 2 moved as one body. A threshold shift is the vacuum step of a blank, which is the same stack with a layer of HfO₂, less this stack's. The learned potential is poor for open 4f shells, so it melted Y in place of Gd, and only the DFT relaxation tells the two apart. There Gd is trivalent, with its 4f electrons held in the core, so their levels are left out of the gap. Our DFT code has no PAW file of Eu, Gd or Yb with 4f in the core, so VASP calculated these cells. The undoped ones are our DFT code's.", "check_against_measurements": "This method missed its check: for six elements, differences between mean shifts were 0.32 V off, where 0.25 was allowed and predicting no change gives 0.44. That supports a large change's direction, and not its size. The other quantities are unchecked. Measured with Gd alone, in other stacks: about −0.35 V from a cap of unknown dose, though +0.11 V without the gate's silicon overlayer (Caraveo-Frescas et al., Applied Physics Letters, 2012).", "limits": "There is no silicon channel, gate metal or fixed charge, and the layer was put at the interface by hand. The potentials have no explicit long-range electrostatics. PET-MAD's energies favour large dipoles more than r²SCAN's do, so it probably exaggerates differences between layers. The slab's free faces can set its gap. The melt's height is fixed by an assumed volume for each oxide, which the added thickness mostly repeats.", "note": "This is one small glass. Its step scatters from glass to glass by 0.6 to 1.2 V, depending on the layer, so only the mean of many is a prediction. A state's shares are of its weight inside VASP's PAW spheres, and another division would give other shares.", "zero_of_the_shifts": "The blank only adds HfO₂ to HfO₂, which should shift nothing, yet its vacuum step lies 0.26 ± 0.05 V from that of the stack with no layer, for an unknown cause. So the zero of these shifts is unsure by about that much, and those from the blank were mostly more negative than the measured ones. This layer's mean shift is negative from the blank and positive from the stack with no layer, so the calculation doesn't show which way it moves a threshold.", "threshold_shift_of_all_cells_V": {"mean": -0.164, "standard_error": 0.07, "cells": 128, "mean_from_the_stack_with_no_layer": 0.1}, "r2SCAN": {"vacuum_step_hafnia_less_silica_eV": -1.516, "slab_gap_eV": 4.151, "highest_filled_state_shares": {"O": 0.93, "Si": 0.0, "Hf": 0.01, "Gd": 0.06, "Ta": 0.0}, "lowest_empty_state_shares": {"O": 0.13, "Si": 0.0, "Hf": 0.24, "Gd": 0.0, "Ta": 0.62}, "threshold_shift_V": 0.287, "largest_force_left_eV_per_angstrom": 0.154, "dopants": {"Gd": {"effective_coordination_number": 5.29, "oxygen_bond_angstrom": 2.305, "share_of_its_oxygens_on_Si": 0.2, "share_of_its_oxygens_on_Hf": 0.47}, "Ta": {"effective_coordination_number": 4.68, "oxygen_bond_angstrom": 1.916, "share_of_its_oxygens_on_Si": 0.21, "share_of_its_oxygens_on_Hf": 0.47}}, "Si_O_Si_bridges": 45, "oxygens_on_one_Si": 6, "O_O_bonds": 0}, "structure_from_the_learned_potentials": {"cell_angstrom": [10.5, 10.5, 30.0], "elements": "O Si O O Si Si O O O O O Si O Si O Si O O Si O O O O Si Si O Si O Si O Si O O O Si Si O O Si O O O Si O Si O Si Si Si O O O Si Si O O O Si O O O O O O O Si O O O O O O O O O Hf Hf O O O O O O O O Hf O O O O O O O Hf O O O O O O Hf Hf O O O O Hf O Hf Hf O O O Hf Hf O O O O Hf O O O Hf O Hf O O O Hf Hf Hf O Hf O Hf O Hf Hf Hf Hf O O Hf O O O Gd O O O O O Ta O O O Gd Ta Gd Ta O Gd O O O Ta O", "tags": "100000110010011000101101101111001010101110010001001100001110001000001010212211122222122112221212211112211111122111121221112122222222221111221111111111111111111111111111", "positions_angstrom": [[8.397, 9.296, 9.894], [5.124, 1.172, 6.47], [5.323, 3.706, 8.808], [8.865, 1.651, 6.173], [7.66, 2.62, 6.692], [10.136, 1.412, 7.143], [7.8, 1.104, 12.584], [3.724, 0.674, 10.594], [8.237, 4.099, 6.439], [4.528, 6.225, 8.814], [7.498, 8.012, 12.248], [8.641, 9.618, 8.3], [7.549, 8.554, 5.448], [3.633, 1.326, 12.087], [3.106, 2.853, 12.133], [0.167, 6.698, 8.834], [8.772, 8.165, 7.598], [3.753, 8.69, 9.275], [2.901, 10.052, 9.714], [9.89, 0.076, 8.021], [9.736, 4.308, 10.265], [5.122, 1.26, 12.745], [0.75, 8.021, 8.038], [7.223, 8.007, 13.888], [1.302, 10.037, 12.374], [2.434, 0.303, 8.334], [7.162, 8.734, 10.842], [5.676, 8.058, 14.463], [2.225, 3.748, 11.108], [3.298, 4.46, 10.181], [5.025, 7.752, 8.858], [9.002, 6.321, 5.629], [6.282, 2.008, 10.553], [10.246, 2.674, 8.171], [9.33, 1.599, 12.296], [6.013, 2.256, 9.005], [10.469, 0.462, 12.593], [3.163, 4.462, 7.41], [10.262, 2.862, 9.794], [4.156, 4.805, 15.705], [6.233, 10.0, 11.198], [3.552, 1.296, 6.09], [1.809, 5.321, 7.108], [2.569, 0.473, 13.001], [9.44, 5.14, 6.658], [1.423, 5.681, 8.661], [2.34, 0.419, 6.724], [10.312, 5.434, 11.295], [8.935, 7.883, 5.989], [7.305, 10.165, 7.575], [1.679, 9.738, 10.786], [9.493, 2.96, 13.183], [4.047, 4.688, 8.802], [1.264, 8.144, 6.488], [5.156, 1.198, 8.108], [0.493, 4.634, 6.388], [6.234, 7.786, 9.923], [6.411, 0.976, 11.784], [9.403, 1.806, 10.669], [9.471, 5.82, 8.135], [0.996, 1.225, 6.318], [10.416, 8.448, 5.585], [1.276, 4.874, 11.778], [2.024, 6.709, 6.242], [6.22, 2.295, 5.98], [6.49, 9.203, 6.527], [7.465, 2.416, 8.296], [5.609, 8.139, 7.382], [10.392, 6.828, 10.418], [2.268, 9.375, 6.201], [1.317, 2.707, 10.254], [5.518, 10.246, 5.792], [4.446, 5.062, 24.502], [3.048, 4.833, 20.236], [6.93, 10.311, 22.734], [8.405, 3.312, 24.121], [9.33, 6.804, 20.442], [5.506, 8.555, 20.825], [0.152, 6.877, 18.886], [1.681, 3.308, 22.736], [4.448, 8.56, 24.499], [6.928, 3.313, 22.739], [9.653, 3.32, 22.534], [4.449, 1.561, 24.499], [0.29, 8.576, 20.886], [5.816, 5.062, 23.029], [4.406, 10.314, 22.542], [5.437, 3.312, 18.728], [8.0, 10.255, 18.852], [1.681, 6.808, 22.738], [2.006, 1.556, 24.549], [9.7, 1.564, 24.488], [0.326, 1.466, 20.865], [0.567, 5.059, 23.021], [0.249, 10.34, 18.891], [7.26, 8.563, 24.55], [2.005, 5.056, 24.551], [3.012, 8.548, 20.747], [6.673, 8.382, 17.056], [5.539, 1.552, 20.832], [2.61, 1.262, 15.533], [0.57, 8.558, 23.018], [4.402, 6.814, 22.543], [5.551, 5.056, 20.836], [5.48, 10.295, 18.869], [0.546, 3.221, 19.085], [6.897, 1.512, 18.988], [2.685, 10.226, 18.955], [6.778, 8.58, 19.115], [0.571, 1.558, 23.018], [7.261, 1.561, 24.549], [8.302, 1.562, 20.592], [0.081, 7.823, 16.114], [9.342, 10.302, 20.422], [4.365, 3.304, 20.438], [2.006, 8.56, 24.549], [4.54, 1.297, 15.615], [6.93, 6.811, 22.739], [1.683, 10.309, 22.732], [1.408, 5.226, 19.089], [6.709, 5.237, 17.011], [5.398, 6.807, 18.849], [9.699, 5.064, 24.495], [9.417, 3.306, 20.4], [9.701, 8.56, 24.49], [8.406, 6.81, 24.122], [4.401, 3.317, 22.544], [9.653, 6.812, 22.533], [7.259, 5.061, 24.552], [3.151, 3.307, 24.128], [8.407, 10.31, 24.119], [5.818, 1.561, 23.027], [9.656, 10.312, 22.533], [3.153, 10.308, 24.125], [8.242, 8.533, 20.652], [6.83, 5.048, 19.053], [1.595, 4.888, 17.133], [4.128, 6.789, 20.388], [3.153, 6.808, 24.128], [5.819, 8.562, 23.027], [4.187, 10.295, 20.384], [8.021, 6.803, 18.777], [0.286, 5.12, 20.858], [1.554, 8.555, 19.322], [7.037, 3.811, 14.387], [7.874, 9.311, 14.593], [8.024, 3.332, 18.857], [6.339, 10.175, 15.816], [1.684, 6.166, 14.413], [1.968, 3.043, 14.797], [2.66, 6.897, 18.929], [2.032, 1.807, 17.37], [1.26, 8.694, 13.243], [1.457, 1.386, 19.101], [6.907, 1.508, 16.968], [9.324, 5.627, 12.525], [8.275, 5.064, 20.613], [5.142, 6.86, 16.287], [8.676, 4.571, 14.022], [8.723, 6.759, 16.549], [1.586, 8.109, 15.115], [1.85, 9.972, 15.546], [5.877, 3.282, 16.145], [9.509, 4.871, 15.61], [2.995, 1.784, 20.233], [7.844, 6.585, 14.496], [2.293, 4.762, 15.44], [3.114, 7.636, 16.106]]}, "structure_after_r2SCAN": {"cell_angstrom": [10.5, 10.5, 30.0], "elements": "O Si O O Si Si O O O O O Si O Si O Si O O Si O O O O Si Si O Si O Si O Si O O O Si Si O O Si O O O Si O Si O Si Si Si O O O Si Si O O O Si O O O O O O O Si O O O O O O O O O Hf Hf O O O O O O O O Hf O O O O O O O Hf O O O O O O Hf Hf O O O O Hf O Hf Hf O O O Hf Hf O O O O Hf O O O Hf O Hf O O O Hf Hf Hf O Hf O Hf O Hf Hf Hf Hf O O Hf O O O Gd O O O O O Ta O O O Gd Ta Gd Ta O Gd O O O Ta O", "tags": "100000110010011000101101101111001010101110010001001100001110001000001010212211122222122112221212211112211111122111121221112122222222221111221111111111111111111111111111", "positions_angstrom": [[8.411, 9.3, 9.89], [5.124, 1.172, 6.47], [5.323, 3.706, 8.808], [8.865, 1.651, 6.173], [7.66, 2.62, 6.692], [10.136, 1.412, 7.143], [7.84, 0.982, 12.563], [3.751, 0.632, 10.566], [8.237, 4.099, 6.439], [4.528, 6.225, 8.814], [7.62, 7.867, 12.142], [8.641, 9.618, 8.3], [7.549, 8.554, 5.448], [3.652, 1.273, 12.05], [3.131, 2.797, 12.084], [0.167, 6.698, 8.834], [8.772, 8.165, 7.598], [3.753, 8.69, 9.275], [2.906, 10.037, 9.684], [9.89, 0.076, 8.021], [9.721, 4.242, 10.252], [5.137, 1.218, 12.715], [0.75, 8.021, 8.038], [7.301, 7.751, 13.748], [1.326, 9.905, 12.307], [2.434, 0.303, 8.334], [7.199, 8.68, 10.814], [5.738, 7.984, 14.203], [2.231, 3.69, 11.071], [3.297, 4.435, 10.17], [5.025, 7.752, 8.858], [9.002, 6.321, 5.629], [6.312, 1.932, 10.536], [10.246, 2.674, 8.171], [9.38, 1.454, 12.255], [6.013, 2.256, 9.005], [10.478, 0.285, 12.574], [3.163, 4.462, 7.41], [10.265, 2.803, 9.79], [4.217, 4.447, 15.283], [6.251, 9.906, 11.259], [3.552, 1.296, 6.09], [1.809, 5.321, 7.108], [2.588, 0.377, 12.948], [9.44, 5.14, 6.658], [1.423, 5.681, 8.661], [2.34, 0.419, 6.724], [10.306, 5.374, 11.268], [8.935, 7.883, 5.989], [7.305, 10.165, 7.575], [1.673, 9.708, 10.716], [9.61, 2.806, 13.124], [4.047, 4.688, 8.802], [1.264, 8.144, 6.488], [5.156, 1.198, 8.108], [0.493, 4.634, 6.388], [6.252, 7.766, 9.894], [6.435, 0.91, 11.775], [9.44, 1.695, 10.636], [9.471, 5.82, 8.135], [0.996, 1.225, 6.318], [10.416, 8.448, 5.585], [1.274, 4.81, 11.726], [2.024, 6.709, 6.242], [6.22, 2.295, 5.98], [6.49, 9.203, 6.527], [7.465, 2.416, 8.296], [5.609, 8.139, 7.382], [10.38, 6.786, 10.419], [2.268, 9.375, 6.201], [1.328, 2.646, 10.226], [5.518, 10.246, 5.792], [4.435, 4.604, 24.156], [3.052, 4.368, 19.889], [6.92, 9.853, 22.389], [8.395, 2.853, 23.776], [9.342, 6.357, 20.128], [5.494, 8.124, 20.525], [0.118, 6.4, 18.54], [1.67, 2.85, 22.39], [4.437, 8.102, 24.153], [6.917, 2.854, 22.393], [9.642, 2.862, 22.188], [4.438, 1.103, 24.154], [0.304, 8.116, 20.534], [5.805, 4.604, 22.683], [4.395, 9.855, 22.196], [5.445, 2.857, 18.434], [7.982, 9.808, 18.578], [1.67, 6.35, 22.392], [1.995, 1.098, 24.204], [9.69, 1.105, 24.142], [0.332, 1.01, 20.549], [0.556, 4.6, 22.675], [0.235, 9.899, 18.559], [7.249, 8.104, 24.204], [1.994, 4.598, 24.205], [3.02, 8.111, 20.376], [6.743, 7.936, 16.839], [5.543, 1.101, 20.508], [2.66, 0.937, 15.286], [0.559, 8.099, 22.673], [4.391, 6.355, 22.198], [5.544, 4.594, 20.52], [5.475, 9.845, 18.529], [0.532, 2.788, 18.791], [6.913, 1.095, 18.739], [2.671, 9.783, 18.63], [6.774, 8.129, 18.884], [0.56, 1.099, 22.672], [7.25, 1.102, 24.203], [8.327, 1.115, 20.287], [0.259, 7.634, 16.064], [9.355, 9.852, 20.098], [4.36, 2.857, 20.116], [1.995, 8.101, 24.204], [4.564, 0.946, 15.456], [6.919, 6.353, 22.394], [1.672, 9.85, 22.387], [1.401, 4.776, 18.775], [6.677, 4.8, 16.783], [5.399, 6.382, 18.572], [9.688, 4.605, 24.149], [9.418, 2.875, 20.085], [9.69, 8.102, 24.144], [8.396, 6.351, 23.777], [4.39, 2.858, 22.198], [9.642, 6.354, 22.188], [7.248, 4.603, 24.206], [3.14, 2.849, 23.782], [8.396, 9.851, 23.774], [5.807, 1.102, 22.682], [9.646, 9.854, 22.188], [3.142, 9.849, 23.78], [8.255, 8.094, 20.367], [6.83, 4.618, 18.772], [1.746, 4.445, 16.868], [4.102, 6.335, 20.056], [3.142, 6.349, 23.782], [5.808, 8.103, 22.682], [4.176, 9.851, 20.038], [8.002, 6.384, 18.53], [0.289, 4.68, 20.543], [1.552, 8.108, 18.958], [7.074, 3.478, 14.16], [8.117, 8.832, 14.636], [8.012, 2.899, 18.597], [6.389, 9.802, 15.709], [1.583, 5.884, 14.205], [1.976, 2.722, 14.574], [2.627, 6.44, 18.638], [2.053, 1.447, 17.102], [1.357, 8.511, 13.089], [1.457, 0.939, 18.791], [6.991, 1.138, 16.742], [9.324, 5.523, 12.509], [8.285, 4.629, 20.314], [5.302, 6.433, 15.889], [8.672, 4.363, 13.93], [8.81, 6.678, 16.368], [1.694, 7.792, 14.93], [2.049, 9.618, 15.405], [5.874, 2.875, 15.892], [9.499, 4.7, 15.52], [3.015, 1.325, 19.918], [7.635, 6.238, 14.374], [2.346, 4.452, 15.139], [3.227, 7.196, 15.836]]}, "run_times": ["melt and quench of 2 cells with the learned potential PET-MAD, 64 runs (168 atoms): 2,312 to 5,656 s each on 4 vCPUs (AMD EPYC, Intel Xeon).", "r²SCAN relaxation in VASP, 128 runs (168 atoms): 1,260 to 5,704 s each on 16 vCPUs (AMD EPYC, Intel Xeon).", "HSE06 single point in VASP, 4 runs (168 atoms): 2,047 to 4,325 s each on 16 vCPUs (AMD EPYC)."]}